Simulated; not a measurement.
{"material": "amorphous SiO₂/largely crystalline HfO₂ with an oxide layer of 50% Dy and 50% Pr", "family": "dipole layers between amorphous silica and largely crystalline hafnia", "design": {"dopant": "Pr", "codopant": "Dy", "share": 50}, "added_cations_1e14_per_cm2": {"Dy": 3.63, "Pr": 3.63}, "method": "Learned potentials made this structure. NEP89 quenched the two films, and PET-MAD relaxed them, and then, with every mass set to 25 u, melted the middle of the stack at 5000 K, held it at 3200 K for 4.5 ps, cooled it to 1400 K in 9 ps and then to 100 K, and relaxed it. r²SCAN in our DFT code at 500 eV (PAW, Γ point, dipole correction) then relaxed it for up to 12 steps, towards 0.12 eV/Å. Atoms tagged 0 stayed where the potentials put them, and those tagged 2 moved as one body. The undoped stacks' and crystalline oxides' values were calculated beforehand in our DFT code, with the same PAW files. A threshold shift is the vacuum step of a blank, which is the same stack with a layer of HfO₂, less this stack's. The learned potential is poor for open 4f shells, so it melted Y in place of Dy, and only the DFT relaxation tells the two apart. There Dy is trivalent, with its 4f electrons held in the core, so their levels are left out of the gap. The learned potential is poor for open 4f shells, so it melted La in place of Pr, and only the DFT relaxation tells the two apart. There Pr is trivalent, with its 4f electrons held in the core, so their levels are left out of the gap.", "check_against_measurements": "This method missed its check: for six elements, differences between mean shifts were 0.32 V off, where 0.25 was allowed and predicting no change gives 0.44. That supports a large change's direction, and not its size. The other quantities are unchecked. Measured with Dy alone, in other stacks: about −0.25 V from a 1 nm cap, of which an unknown share reached the interface (Van Elshocht et al., Journal of Vacuum Science and Technology B 27, 209, 2009). No measured shift was compared for Pr.", "limits": "There is no silicon channel, gate metal or fixed charge, and the layer was put at the interface by hand. The potentials have no explicit long-range electrostatics. PET-MAD's energies favour large dipoles more than r²SCAN's do, so it probably exaggerates differences between layers. The slab's free faces can set its gap. The melt's height is fixed by an assumed volume for each oxide, which the added thickness mostly repeats.", "note": "This is one small glass. Its step scatters from glass to glass by 0.6 to 1.2 V, depending on the layer, so only the mean of many is a prediction. A state's shares are as our DFT code divides it among the atoms, and another division would give other shares.", "caution": "Some of these results are doubtful; see the notes after them.", "zero_of_the_shifts": "The blank only adds HfO₂ to HfO₂, which should shift nothing, yet its vacuum step lies 0.26 ± 0.05 V from that of the stack with no layer, for an unknown cause. So the zero of these shifts is unsure by about that much, and those from the blank were mostly more negative than the measured ones.", "threshold_shift_of_all_cells_V": {"mean": -0.549, "standard_error": 0.068, "cells": 128, "mean_from_the_stack_with_no_layer": -0.284}, "r2SCAN": {"vacuum_step_hafnia_less_silica_eV": -0.573, "slab_gap_eV": 3.95, "highest_filled_state_shares": {"O": 0.96, "Si": 0.0, "Hf": 0.04, "Pr": 0.0, "Dy": 0.0}, "lowest_empty_state_shares": {"O": 0.55, "Si": 0.03, "Hf": 0.26, "Pr": 0.09, "Dy": 0.08}, "threshold_shift_V": -1.812, "largest_force_left_eV_per_angstrom": 0.11, "dopants": {"Dy": {"effective_coordination_number": 4.93, "oxygen_bond_angstrom": 2.23, "share_of_its_oxygens_on_Si": 0.41, "share_of_its_oxygens_on_Hf": 0.59}, "Pr": {"effective_coordination_number": 5.45, "oxygen_bond_angstrom": 2.416, "share_of_its_oxygens_on_Si": 0.56, "share_of_its_oxygens_on_Hf": 0.44}}, "Si_O_Si_bridges": 41, "oxygens_on_one_Si": 14, "O_O_bonds": 0}, "structure_from_the_learned_potentials": {"cell_angstrom": [10.5, 10.5, 29.0], "elements": "O Si Si Si O O O Si O O O Si Si O Si O Si Si Si O Si O O Si O O O Si Si O O O O O Si O O Si O O Si O O O O Si O O Si O O O O Si O Si O O O Si Si O O Si O O O O O O O O Hf O O Hf O O O O Hf O O Hf Hf O Hf O O O Hf O Hf O O O O O Hf O Hf O O O Hf O O Hf O O Hf Hf O O Hf O O O O Hf Hf O O O O Hf O Hf O O Hf O O O Hf O O O Hf O Hf O O Hf Pr Pr O O O O O O Pr O O O Dy O Dy Dy O O Dy Pr", "tags": "11100011111001000110111001011001110001011000001100101011000001110010000121212211121221122211111221212111221211112122221122111122221211222222112111111111111111111111", "positions_angstrom": [[6.85, 2.517, 13.405], [3.756, 4.275, 11.312], [6.436, 7.304, 9.058], [1.159, 3.825, 5.884], [6.919, 7.622, 5.9], [6.469, 1.469, 6.121], [10.441, 4.123, 9.821], [1.883, 5.163, 13.435], [7.594, 1.691, 15.838], [9.407, 2.678, 12.73], [1.412, 10.434, 10.634], [8.874, 3.632, 6.21], [10.361, 4.846, 8.385], [7.957, 8.386, 14.137], [3.841, 4.795, 5.688], [1.033, 4.197, 7.471], [7.846, 0.888, 6.799], [8.192, 0.742, 9.972], [4.17, 9.23, 9.944], [4.77, 3.497, 5.289], [6.631, 5.562, 11.538], [8.096, 9.946, 10.894], [2.965, 5.321, 14.664], [8.081, 8.376, 6.784], [1.217, 0.791, 8.121], [6.941, 6.164, 10.068], [1.856, 8.238, 7.302], [1.835, 9.026, 11.475], [0.47, 10.494, 9.284], [8.982, 2.022, 6.503], [10.392, 9.069, 8.754], [7.715, 4.422, 11.797], [4.619, 10.188, 11.208], [2.892, 8.334, 10.433], [2.26, 1.358, 7.018], [3.602, 4.779, 7.287], [3.718, 9.927, 8.512], [6.511, 7.632, 13.908], [2.317, 4.683, 5.096], [6.808, 6.771, 12.571], [7.892, 2.864, 12.187], [7.567, 8.204, 8.343], [1.594, 2.268, 5.87], [10.159, 4.002, 5.258], [4.715, 6.122, 5.366], [6.066, 3.047, 6.172], [10.489, 10.469, 13.735], [5.446, 8.286, 9.833], [0.318, 7.854, 7.777], [0.245, 6.421, 8.551], [9.836, 1.037, 9.836], [8.157, 9.908, 6.243], [3.403, 2.83, 11.914], [4.162, 3.597, 8.23], [1.364, 3.588, 13.563], [4.359, 9.828, 12.785], [7.372, 3.883, 5.648], [3.384, 2.216, 7.831], [7.768, 0.681, 8.384], [3.17, 9.232, 7.135], [5.41, 7.195, 6.376], [3.843, 4.104, 9.712], [5.147, 4.946, 11.776], [6.976, 2.96, 15.008], [5.585, 6.609, 7.891], [2.811, 0.039, 6.242], [7.606, 2.017, 10.812], [9.612, 7.793, 6.657], [8.996, 4.578, 7.532], [4.389, 8.449, 6.444], [5.712, 3.369, 7.744], [0.506, 8.252, 11.797], [4.127, 0.031, 23.476], [9.767, 7.351, 18.791], [5.6, 0.032, 22.091], [3.128, 0.005, 19.771], [2.835, 8.788, 23.848], [8.12, 7.03, 21.896], [4.33, 8.892, 19.986], [10.364, 1.28, 16.436], [0.93, 10.339, 15.39], [8.123, 3.531, 21.898], [9.351, 5.03, 19.648], [4.128, 3.531, 23.478], [6.712, 5.284, 22.382], [1.56, 1.718, 20.177], [0.42, 5.462, 18.565], [5.595, 7.032, 22.088], [0.028, 1.781, 23.899], [0.028, 8.782, 23.901], [5.504, 1.927, 18.675], [9.772, 10.335, 18.662], [7.939, 3.518, 19.755], [6.692, 3.532, 18.163], [1.701, 5.354, 20.184], [2.874, 0.032, 21.89], [5.275, 8.78, 23.904], [1.822, 7.024, 18.061], [9.379, 3.531, 23.479], [4.029, 3.231, 17.97], [1.461, 5.286, 22.377], [1.825, 10.5, 18.093], [7.427, 9.236, 16.848], [10.394, 5.57, 16.577], [1.465, 1.783, 22.375], [0.344, 7.035, 22.086], [0.671, 6.12, 13.858], [6.715, 1.781, 22.384], [4.529, 0.074, 17.981], [6.874, 0.409, 18.534], [5.98, 8.894, 18.505], [8.081, 6.799, 19.82], [5.599, 3.532, 22.091], [6.684, 2.085, 20.322], [1.464, 8.784, 22.374], [0.348, 0.033, 22.085], [0.026, 5.283, 23.901], [5.273, 5.283, 23.904], [6.316, 6.838, 15.293], [0.486, 1.639, 18.477], [9.377, 7.032, 23.478], [8.126, 0.025, 21.898], [4.119, 5.333, 19.461], [6.885, 5.26, 20.282], [4.064, 1.796, 20.066], [8.338, 0.5, 17.285], [2.872, 3.534, 21.894], [9.382, 0.029, 23.477], [8.086, 5.284, 23.852], [8.088, 1.784, 23.853], [0.549, 8.845, 18.437], [2.832, 5.288, 23.848], [5.502, 3.371, 15.507], [7.003, 8.507, 20.147], [6.713, 8.782, 22.381], [2.868, 7.041, 21.892], [0.347, 3.534, 22.086], [2.836, 1.785, 23.847], [4.124, 7.034, 23.476], [5.276, 1.781, 23.904], [3.269, 7.127, 19.634], [8.019, 4.197, 15.15], [8.086, 8.781, 23.854], [2.962, 3.618, 19.655], [5.354, 5.264, 17.29], [0.748, 2.716, 11.304], [2.753, 9.44, 12.772], [7.138, 6.882, 18.014], [1.715, 8.785, 20.137], [4.523, 7.558, 17.884], [1.271, 3.572, 18.255], [5.227, 8.61, 13.513], [3.694, 2.688, 14.24], [4.61, 0.496, 13.858], [10.453, 8.682, 16.377], [2.522, 5.234, 11.898], [4.074, 10.058, 15.88], [2.421, 8.87, 15.514], [8.383, 7.39, 16.245], [1.599, 6.887, 15.715], [2.543, 1.068, 15.464], [9.129, 2.332, 18.57], [9.245, 9.182, 12.545], [10.101, 3.493, 15.194]]}, "structure_after_r2SCAN": {"cell_angstrom": [10.5, 10.5, 29.0], "elements": "O Si Si Si O O O Si O O O Si Si O Si O Si Si Si O Si O O Si O O O Si Si O O O O O Si O O Si O O Si O O O O Si O O Si O O O O Si O Si O O O Si Si O O Si O O O O O O O O Hf O O Hf O O O O Hf O O Hf Hf O Hf O O O Hf O Hf O O O O O Hf O Hf O O O Hf O O Hf O O Hf Hf O O Hf O O O O Hf Hf O O O O Hf O Hf O O Hf O O O Hf O O O Hf O Hf O O Hf Pr Pr O O O O O O Pr O O O Dy O Dy Dy O O Dy Pr", "tags": "11100011111001000110111001011001110001011000001100101011000001110010000121212211121221122211111221212111221211112122221122111122221211222222112111111111111111111111", "positions_angstrom": [[6.614, 2.599, 13.171], [3.659, 4.216, 11.3], [6.419, 7.322, 9.049], [1.159, 3.825, 5.884], [6.919, 7.622, 5.9], [6.469, 1.469, 6.121], [10.434, 4.109, 9.812], [1.697, 5.175, 13.355], [7.231, 1.854, 15.582], [9.258, 2.697, 12.705], [1.409, 10.469, 10.596], [8.874, 3.632, 6.21], [10.361, 4.846, 8.385], [7.778, 8.287, 14.022], [3.841, 4.795, 5.688], [1.033, 4.197, 7.471], [7.846, 0.888, 6.799], [8.168, 0.746, 9.959], [4.186, 9.268, 9.939], [4.77, 3.497, 5.289], [6.522, 5.538, 11.461], [8.031, 9.938, 10.849], [2.668, 5.376, 14.681], [8.081, 8.376, 6.784], [1.217, 0.791, 8.121], [6.879, 6.124, 9.998], [1.856, 8.238, 7.302], [1.824, 9.073, 11.439], [0.453, 10.5, 9.267], [8.982, 2.022, 6.503], [10.392, 9.069, 8.754], [7.69, 4.488, 11.726], [4.615, 10.318, 11.129], [2.93, 8.374, 10.457], [2.26, 1.358, 7.018], [3.602, 4.779, 7.287], [3.718, 9.927, 8.512], [6.286, 7.656, 13.752], [2.317, 4.683, 5.096], [6.551, 6.838, 12.39], [7.779, 2.912, 12.084], [7.567, 8.204, 8.343], [1.594, 2.268, 5.87], [10.159, 4.002, 5.258], [4.715, 6.122, 5.366], [6.066, 3.047, 6.172], [10.235, 10.413, 13.446], [5.464, 8.328, 9.835], [0.318, 7.854, 7.777], [0.245, 6.421, 8.551], [9.814, 1.024, 9.838], [8.157, 9.908, 6.243], [3.193, 2.788, 11.88], [4.162, 3.597, 8.23], [1.179, 3.601, 13.508], [4.304, 10.008, 12.698], [7.372, 3.883, 5.648], [3.384, 2.216, 7.831], [7.768, 0.681, 8.384], [3.17, 9.232, 7.135], [5.41, 7.195, 6.376], [3.776, 4.073, 9.7], [5.093, 4.819, 11.728], [6.656, 3.125, 14.74], [5.585, 6.609, 7.891], [2.811, 0.039, 6.242], [7.566, 2.052, 10.712], [9.612, 7.793, 6.657], [8.996, 4.578, 7.532], [4.389, 8.449, 6.444], [5.712, 3.369, 7.744], [0.531, 8.235, 11.71], [3.595, 0.104, 23.115], [9.155, 7.423, 18.385], [5.067, 0.105, 21.73], [2.621, 0.088, 19.411], [2.302, 8.862, 23.487], [7.587, 7.103, 21.536], [3.819, 8.954, 19.637], [9.942, 1.362, 16.115], [0.548, 10.359, 15.174], [7.59, 3.604, 21.537], [8.799, 5.117, 19.336], [3.595, 3.605, 23.118], [6.179, 5.357, 22.022], [1.054, 1.816, 19.82], [-0.123, 5.529, 18.284], [5.062, 7.106, 21.728], [-0.504, 1.854, 23.538], [-0.505, 8.856, 23.54], [4.976, 2.031, 18.285], [9.234, 10.43, 18.366], [7.387, 3.594, 19.397], [6.142, 3.665, 17.825], [1.179, 5.391, 19.849], [2.342, 0.106, 21.529], [4.743, 8.853, 23.543], [1.259, 7.102, 17.812], [8.847, 3.604, 23.118], [3.464, 3.299, 17.532], [0.928, 5.359, 22.016], [1.271, 10.545, 17.779], [6.985, 9.255, 16.56], [9.883, 5.678, 16.299], [0.932, 1.856, 22.015], [-0.189, 7.108, 21.725], [0.42, 6.096, 13.628], [6.182, 1.855, 22.023], [3.982, 0.153, 17.658], [6.324, 0.5, 18.112], [5.498, 8.97, 18.159], [7.513, 6.859, 19.496], [5.067, 3.606, 21.731], [6.147, 2.145, 19.939], [0.931, 8.857, 22.013], [-0.184, 0.106, 21.724], [-0.507, 5.356, 23.54], [4.74, 5.356, 23.544], [5.959, 6.831, 15.079], [-0.051, 1.712, 18.156], [8.845, 7.105, 23.118], [7.593, 0.099, 21.537], [3.573, 5.441, 19.023], [6.332, 5.328, 19.946], [3.539, 1.904, 19.677], [7.849, 0.542, 16.949], [2.34, 3.607, 21.534], [8.85, 0.102, 23.117], [7.553, 5.357, 23.491], [7.556, 1.857, 23.492], [-0.008, 8.919, 18.163], [2.3, 5.361, 23.487], [5.18, 3.571, 15.198], [6.485, 8.607, 19.809], [6.18, 8.855, 22.021], [2.335, 7.114, 21.532], [-0.186, 3.607, 21.725], [2.303, 1.858, 23.486], [3.592, 7.107, 23.116], [4.743, 1.855, 23.544], [2.748, 7.229, 19.298], [7.684, 4.362, 14.879], [7.553, 8.854, 23.494], [2.438, 3.692, 19.255], [4.814, 5.398, 16.856], [0.643, 2.636, 11.306], [2.706, 9.611, 12.706], [6.521, 6.954, 17.737], [1.202, 8.857, 19.814], [3.942, 7.767, 17.402], [0.721, 3.657, 17.867], [5.09, 8.741, 13.418], [3.331, 2.663, 14.256], [4.488, 0.623, 13.832], [10.01, 8.748, 16.12], [2.488, 5.234, 11.901], [3.693, 9.876, 15.62], [1.951, 8.846, 15.214], [8.014, 7.341, 16.102], [1.166, 6.926, 15.529], [2.211, 0.975, 15.264], [8.605, 2.419, 18.233], [9.13, 8.941, 12.387], [9.752, 3.584, 15.021]]}, "notes_on_the_results": {"known_limit": "Where our DFT code holds a lanthanide's 4f shell in the core, it uses pslibrary's PAW files with an added f projector. That projector was set by agreement with VASP, so a repeat in VASP isn't wholly independent. "}, "run_times": ["melt and quench of 2 cells with the learned potential PET-MAD, 64 runs (164 atoms): 3,172 to 6,674 s each on 4 vCPUs (AMD EPYC, Intel Xeon).", "r²SCAN relaxation in our DFT code, 128 runs (164 atoms): 151 to 1,107 s each on 16 vCPUs (AMD EPYC, Intel Xeon).", "HSE06 single point in our DFT code, 4 runs (164 atoms): 592 to 872 s each on 16 vCPUs (AMD EPYC, Intel Xeon)."]}